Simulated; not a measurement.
{"formula": "CdTl2GePo4", "space_group": "I-42m", "property": "band gap", "method": {"name": "HSE06, without phonons or spin–orbit coupling, but for the values that name the coupling", "program": "dft", "known_error": "In our tests on 27 semiconductors to which it gave under 1 eV, HSE06 missed the measured gap by 0.2 eV on average."}, "notes": ["HSE06's band edges were sought on its k-mesh, at points where the ground state's bands lie at or near their edges, and where its own levels pointed to a narrower gap. So a place that symmetry doesn't fix is usually taken from those bands, and is only rough.", "The change that spin–orbit coupling makes to the gap is from HSE06 made self-consistent with it.", "In our tests on 16 gaps under 4 eV, HSE06 with the coupling was 0.2 eV narrower than measured on average, and it can be 1 eV narrower in an ionic crystal.", "Coordinates of k are in the reciprocal axes of the conventional cell.", "The remaining notes are on the crystal's structure and ground state.", "Nearly all the compounds of Po from which the hull is built are copies of like elements' compounds, so a missing competing phase is likelier than usual."], "caution": "Some of these results are doubtful; see the notes after them.", "values": {"band_gap_eV": 0.19, "gap_type": "indirect", "valence_top_at": "zone-boundary point k = (1, 0, 0)", "conduction_bottom_at": "near k = (0.5, 0.5, 0.28)", "least_direct_gap_eV": 0.31, "least_direct_gap_at": "near k = (1, 0, 0.13)", "band_gap_with_spin_orbit_eV": 0.0}, "structure": {"cell": {"a": 8.593, "c": 7.209}, "sites": [["Cd", "2a", 0, 0, 0], ["Tl", "4c", 0, 0.5, 0], ["Ge", "2b", 0, 0, 0.5], ["Po", "8i", 0.1797, 0.1797, 0.2724]], "relaxed_in": "r²SCAN+rVV10", "starting_structure": "a calculated one, made by putting other elements into a structure from the Materials Project or the Crystallography Open Database, with its cell estimated from like compounds, by learned potentials and a fit to DFT's volumes"}, "ground_state": {"method": "r²SCAN+rVV10", "program": "dft", "energy_above_hull_meV_per_atom": 0, "band_gap_eV": 0.0, "band_gap_with_spin_orbit_eV": 0.0, "magnetic_order": "none"}, "notes_on_the_results": {"notes": ["With the coupling, any gap is under 0.05 eV.", "The remaining notes are on the crystal's structure and ground state.", "The ground state's bands, in r²SCAN+rVV10, touch or overlap only slightly, and that functional can close a real gap.", "Spin–orbit coupling takes the ground state's density of states at the Fermi level from 0.01 to 0.03 per eV per atom."]}, "run_times": {"this_property": ["HSE06 single point with band energies, 6 runs (8 atoms): from 34 s (45 k-points, bands at 8 k-points) to 85 s (4×4×4 k-mesh, bands at 10 k-points) on 16 vCPUs, summing to 5.5 min.", "HSE06+SOC single point with band energies (8 atoms, 45 k-points, bands at 4 k-points): 92 min on 32 vCPUs (Intel Xeon).", "Together these used 51 vCPU-hours."]}}